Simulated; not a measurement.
{"material": "amorphous Zr₀.₈Al₀.₂O₁.₉ on 4H-SiC", "family": "amorphous insulators on GaN and silicon carbide", "design": {"channel": "4H-SiC", "host": "Zr", "guest": "Al", "share": 0.2, "nitrogen": 0}, "what": "band alignment of amorphous Zr₀.₈Al₀.₂O₁.₉ on 4H-SiC(0001)", "method": "The line-up is the mean of 10 stacks in r²SCAN, and the insulator's edges are the median of 6 vibrating cells in dielectric-dependent PBE0. All were quenched with the learned potential PET-MAD. The channel's edges are HSE06's, with spin–orbit coupling. The code is our DFT code, but for the channel's lattice and spin–orbit shift and the permittivity, which are VASP's. The interfaces are abrupt, with no interlayer. A stack has a gap if r²SCAN gives it over 0.3 eV at its one k-point. The others are averaged in, and the barriers are unsound if they are the majority. The optical permittivity is from r²SCAN in VASP.", "check_against_measurements": {"summary": "Barriers for holes were compared with 18 photoemission values from three groups, mostly of simple oxides on GaN. A change of insulator within one group's values was 0.63 eV off, against 1.03 eV for predicting no change, but among the metal oxides alone it was hardly better than predicting no change. Barriers for electrons failed the same check (1.6 eV off, no better than no change), and oxynitrides, the interface's own dipole and the other properties are unchecked.", "properties": {"barrier for holes": {"bar": "missed, with an error in a change of 0.63 eV, where 0.5 was allowed and predicting no change gives 1.03", "least_change_taken_as_resolved": "0.65 eV"}}, "failed": {"barrier for electrons": "an error in a change of 1.63 eV, against a bar of 0.50 and 1.60 for predicting no change"}}, "known_limit": "Against 12 measured cases on GaN and SiC, ten of this method's conduction edges were within about 0.8 eV, as often high as low. MgO's was about 3 eV too low, and that of an oxide of Al and Ti 1.5 eV too high. So a change in the barrier for electrons between insulators was no better than predicting none.", "caveats": ["By our own rule, a cell is partly crystallised if its cations' strongest Bragg peak is over half a perfect crystal's. Glassy ones have 0.15 to 0.4 of it, and some lie between.", "The hybrid's gaps of these glasses can miss those of real films by about 2 eV either way. Silica's is 9.9 eV against a measured 8.9 (Afanas'ev and Stesmans, 2000), and MgO's barriers on GaN are 2.3 eV for holes and 0.1 for electrons, against a measured 1.2 and 2.8 (Supardan and colleagues, 2019)."], "percent_of_stacks_with_a_gap": 100.0, "channel_gap_ev": 3.137, "values": {"electron_barrier_ev": 0.534, "hole_barrier_ev": 2.126, "insulator_gap_ev": 5.797, "density_g_cm3": 4.822, "optical_permittivity": 4.134}, "standard_errors_of_sampling": {"electron_barrier_ev": 0.092, "hole_barrier_ev": 0.09, "insulator_gap_ev": 0.071, "density_g_cm3": 0.031, "optical_permittivity": 0.022}, "partly_crystallised_but_counted_with_the_rest": {"stacks": "1 of 10", "cells_of_the_glass": "0 of 6"}, "definitions": "The barrier for holes is the channel's valence edge less the insulator's, and that for electrons is the insulator's conduction edge less the channel's. By our own rule, the glass's valence edge passes over one filled level for every 20 anions, which in oxides usually puts it 0.2 to 0.7 eV under the highest, and with nitrogen can put it further. Its conduction edge passes over up to as many empty levels that are spread over fewer than ten atoms.", "run_times": ["r²SCAN and HSE06 on the channel's crystal in our DFT code (8 atoms): 8 s on 16 vCPUs (Intel Xeon).", "melt, quench and vibrations of the glass with PET-MAD, 6 runs (116 atoms): 927 to 3,151 s each on 4 vCPUs (AMD EPYC, Intel Xeon).", "r²SCAN relaxation of the glass in our DFT code, 6 runs (116 atoms): 116 to 660 s each on 16 vCPUs (AMD EPYC, Intel Xeon).", "levels of the glass in our DFT code, once with HSE06 and twice with dielectric-dependent PBE0, 6 runs (116 atoms): 345 to 671 s each on 16 vCPUs (AMD EPYC, Intel Xeon).", "melt and quench of the insulator on the channel with PET-MAD, 10 runs (267 atoms): 910 to 1,683 s each on 16 vCPUs (AMD EPYC, Intel Xeon).", "r²SCAN relaxation of the stack in our DFT code, 10 runs (363 atoms): 158 to 674 s each on 16 vCPUs (AMD EPYC, Intel Xeon)."]}